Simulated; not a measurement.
{"formula": "K2RuBr2Cl4", "space_group": "Fmmm", "property": "magnetic ground state among collinear orders", "method": {"name": "r²SCAN+rVV10", "program": "dft", "known_error": "On insulators without a U in our tests, it told rightly whether a magnet has a net moment or is an antiferromagnet in 124 of 135, missed measured ordered moments by 0.4 μB on average, and gave an order to 9 of 22 that really have none. Its competing phases and elements may have used any of our builds. Put on one zero, their energies agreed within 0.13 meV per atom in nine of ten, but about one magnetic run in fifty ended in another state."}, "notes": ["The moments are spins alone, and a site's is that within a sphere whose radius is about 0.4 of its atom's shortest bond. That holds only a third to three quarters of a 4d or 5d ion's spin.", "A label such as Cl1 counts that element's sites, in the structure's order.", "Without a U, the gap in r²SCAN+rVV10 of a compound with moments on an open d shell can be several times too narrow."], "caution": "Some of these results are doubtful; see the notes after them.", "values": {"magnetic_order": "antiferromagnetic", "kind_of_order_is_decided_in_this_method": true, "net_moment_μB_per_formula_unit": 0.0, "site_moments_μB": {"Ru": [1.32, -1.32], "Cl1": [0.09, -0.09]}, "list_of_orders_from_another_structure_or_filling": [{"order": "spins opposed in half of the Ru–Ru pairs at 6.90 Å and half at 6.98 Å", "energy_meV_per_magnetic_atom": -48}, {"order": "spins opposed in half of the Ru–Ru pairs at 6.90 Å and 3/4 at 6.98 Å", "energy_meV_per_magnetic_atom": -12.0}, {"order": "the ground state's order (spins opposed in all of the Ru–Ru pairs at 6.90 Å and half at 6.98 Å)", "energy_meV_per_magnetic_atom": -2.7}, {"order": "spins opposed in half of the Ru–Ru pairs at 6.90 Å and 1/4 at 6.98 Å", "energy_meV_per_magnetic_atom": -0.5}, {"order": "parallel spins", "energy_meV_per_magnetic_atom": 0}]}, "structure": {"cell": {"a": 9.283, "b": 10.111, "c": 10.182}, "sites": [["K", "8f", 0.25, 0.25, 0.25], ["Ru", "4a", 0, 0, 0], ["Br", "8i", 0, 0, 0.2454], ["Cl", "8g", 0.2472, 0, 0], ["Cl", "8h", 0, 0.2331, 0]], "relaxed_in": "r²SCAN+rVV10", "starting_structure": "a calculated one from the Alexandria database"}, "ground_state": {"method": "r²SCAN+rVV10", "program": "dft", "energy_above_hull_meV_per_atom": 3}, "notes_on_the_results": {"notes": ["By their coarse meshes of k-points, the list's energies can be several meV off.", "The crystal's relaxation began in space group I4/mmm with 9 atoms in the primitive cell, and didn't keep that symmetry.", "Spins are opposed in all of the Ru–Ru pairs at 6.86 Å and in all at 6.89 Å. The spins form alternating (100) layers, 4.6 Å apart. In the usual tetragonal axes of the undistorted crystal, they are (110) layers. With its spins parallel, the net moment is 2.00 μB per formula unit, which counts the spin outside the spheres too.", "This is the lowest state found from nine collinear starts. The list's distances and energies, per Ru, are from rougher runs with fewer k-points, on the structure to which parallel spins first relaxed. With the two compared states relaxed and with the full k-points, this state lies 10.4 meV per Ru below parallel spins. The order that is lowest in the list ends 3.0 meV per Ru above this one. The list leaves out further states, from +48 up. In the list, the states at −0.5 and 0 are metals.", "The starting structure's symmetry leaves electrons in a partly filled degenerate level, which this order's lower symmetry splits. Parallel spins weren't found with the same distortion, so the small difference between the two may hold more than a coupling of the spins.", "The list is from before parallel spins gained 45 meV per Ru, so its differences hold much of that gain, and aren't couplings of the spins.", "The ground state leaves out spin–orbit coupling, which is strong on Ru, and can change or remove the moments, and with them the order and any gap."]}}